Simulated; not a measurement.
{"formula": "CmBS3", "space_group": "Pna2_1", "property": "band gap", "method": {"name": "HSE06, without phonons or spin–orbit coupling, but for the values that name the coupling", "program": "dft", "known_error": "We have no test on such magnets, and in our tests on four magnetic dioxides of actinides HSE06 missed the measured gap by 0.3 eV on average."}, "notes": ["HSE06's band edges were sought on its k-mesh, at points where the ground state's bands lie at or near their edges, and where its own levels pointed to a narrower gap. So a place that symmetry doesn't fix is usually taken from those bands, and is only rough.", "That is with the moments along c, and is only an estimate, since a magnet's band edges may be other states in the two methods.", "Coordinates of k are in the reciprocal axes of the conventional cell.", "The remaining notes are on the crystal's structure and ground state.", "Nearly all the compounds of Cm from which the hull is built are copies of like elements' compounds, so a missing competing phase is likelier than usual.", "r²SCAN can choose the wrong magnetic order, or give one to a crystal that really has none."], "structure": {"cell": {"a": 7.37, "b": 6.11, "c": 8.86}, "sites": [["Cm", "4a", 0.1181, 0.0595, 0], ["B", "4a", 0.1435, 0.5994, 0.1697], ["S", "4a", 0.0045, 0.3854, 0.5082], ["S", "4a", 0.174, 0.8299, 0.298], ["S", "4a", 0.207, 0.865, 0.6987]], "relaxed_in": "r²SCAN", "starting_structure": "a guess, made by putting other elements into another crystal's structure, with its cell estimated from like compounds, by learned potentials and a fit to DFT's volumes"}, "values": {"band_gap_eV": 3.26, "gap_type": "indirect", "valence_top_at": "zone-boundary point k = (0, 0.5, 0.5)", "conduction_bottom_at": "near k = (0.39, 0.31, 0.04)", "least_direct_gap_eV": 3.34, "least_direct_gap_at": "near k = (0.39, 0.36, 0.21)", "band_gap_with_spin_orbit_eV": 3.19}, "ground_state": {"method": "r²SCAN", "program": "dft", "energy_above_hull_meV_per_atom": 0, "band_gap_eV": 2.42, "band_gap_with_spin_orbit_eV": 2.34, "magnetic_order": "antiferromagnetic"}, "notes_on_the_results": {"notes": ["The gap with spin–orbit coupling is HSE06's, less the 0.07 eV that the coupling takes from the gap in r²SCAN on this structure."]}, "run_times": {"this_property": ["HSE06 single point with band energies (20 atoms, 24 k-points, bands at 6 k-points, spin-polarised): 8.6 min on 16 vCPUs (Intel Xeon)."]}}